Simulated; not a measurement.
{"formula": "SrIr2In2", "space_group": "P2_1/m", "property": "optical response and colour of a metal", "method": {"name": "r²SCAN", "program": "dft", "known_error": "In our tests on 21 metals, its reflectance near 633 nm missed the measured one by 4 percentage points in the median, but by 19 to 28 in copper, TiN and AuAl₂, and in an earlier test by 38 in VN."}, "notes": ["The spectrum is that of independent particles, without local fields or spin–orbit coupling. The free electrons' damping isn't calculated, but taken as 0.1 eV. The transitions between bands are smeared by 0.1 eV, and their lifetimes, which would smooth peaks and dips, are left out.", "A reflectance is a flat surface's at normal incidence, and the colour is that of its mirror reflection in daylight. They and ε are means over polarisations. The film is free-standing and has that mean ε, and the sunlight is AM1.5G. The sphere is far smaller than the wavelength, and a value for a range is a mean over photon energy.", "The lowest plasmon is taken as the first energy at which ε₁ rises through zero with an ε₂ under 2, or under 5 if that zero is sharp. The strongest peak of energy loss can lie far higher. Over 8 eV ε₁ often grazes zero, so the plasmon can be many eV wide, and another zero could have counted. Its energy hasn't been tested against measurement."], "caution": "The crystal's structure or ground state is in some doubt; see the notes after the results.", "structure": {"cell": {"a": 4.678, "b": 4.403, "c": 11.112, "beta": 95.66}, "sites": [["Sr", "2e", 0.1975, 0.25, 0.251], ["Ir", "2e", 0.2814, 0.25, 0.6337], ["Ir", "2e", 0.8656, 0.25, 0.9981], ["In", "2e", 0.3426, 0.25, 0.8767], ["In", "2e", 0.7513, 0.25, 0.5045]], "relaxed_in": "r²SCAN", "starting_structure": "a calculated one from the Alexandria database"}, "values": {"unscreened_plasma_energy_of_free_electrons_eV": 3.46, "least_unscreened_plasma_energy_over_polarisations_eV": 2.48, "polarisation_of_plasmon_and_onset": "in the direction in which the crystal conducts best", "lowest_plasmon_eV": 12.13, "interband_onset_eV": null, "reflectance_percent": {"450 nm": 53, "550 nm": 60, "633 nm": 62, "650 nm": 63}, "permittivity_at_633_nm": {"ε1": -7.5, "ε2": 20}, "interband_ε2": {"0.5 eV": 51, "0.75 eV": 39, "1 eV": 37, "1.25 eV": 34, "1.5 eV": 29, "2 eV": 19, "3 eV": 9.5, "5 eV": 4.3}, "plasmonic_quality_−ε1/ε2_at_633_nm": 0.37, "colour_CIELAB": {"L*": 81, "a*": 1, "b*": 5, "C*": 5}, "sunlight_absorbed_by_an_opaque_piece_percent": 40, "daylight_through_a_10_nm_film_percent": 26, "width_of_hyperbolic_range_eV": 0.0, "absorption_of_a_small_sphere_in_water_um2_per_um3": {"400 to 700 nm": 20, "700 to 1350 nm": 4.5}, "mean_interband_ε2_from_800_to_2500_nm": 37}, "ground_state": {"method": "r²SCAN", "program": "dft", "energy_above_hull_meV_per_atom": 56, "magnetic_order": "none"}, "notes_on_the_results": {"notes": ["The free electrons' plasma energy is 3.46 eV (4.4 at 4° from a, 3.3 along b and 2.5 nearly perpendicular to the ab plane). The plasmon is given for light polarised in the direction in which the crystal conducts best. That polarisation's ε₁ first rises through zero at 5.41 eV, but with an ε₂ of 3.0 that is too damped to count as a plasmon. With such a loss a zero counts only if its width is under a fifth of its energy, and this one's width is 1.26 eV. The lowest zero that is sharp, or has little loss, is the plasmon at 12.13 eV.", "Up to 8 eV, the mean ε₂ of the transitions between bands has a local peak of 5.2 at 6.8 eV. For light polarised in the direction in which the crystal conducts best, the ε₂ of the transitions between bands is already over 1 at 0.3 eV, the lowest energy that is looked at, so no onset is given. A clear window, in which it stays under 1 just above the plasmon, is looked for only where the plasmon lies under 5 eV.", "Between 0.5 and 5 eV, a small sphere of it in water absorbs with its most prominent peak at 4.96 eV, where its cross-section for each volume is 93 μm² per μm³ and ε is −1.7 + 3.9i for the polarisation that absorbs most. The sphere's plasmon needs ε₁ near −3.5 and a small ε₂.", "From 0.3 eV, the lowest energy that is looked at, to 1.68 eV, ε₁ is negative for one polarisation and positive for another, and that is the widest of several such stretches. But to count as hyperbolic it has to be larger in size than ε₂ in both, and no such range is 0.05 eV wide. Within that stretch it comes nearest at 0.80 eV, where ε is −17 + 41i perpendicular to the bc plane and 16 + 37i along c.", "The remaining notes are on the crystal's structure and ground state.", "The crystal lies 56 meV per atom above another structure of this formula, one from OQMD in space group I4/mmm."]}, "run_times": {"this_property": ["r²SCAN single point with independent-particle optics (10 atoms, 252 k-points, 126-point k-mesh for the optics, 169 bands, k·p interpolation between the k-points): 2.9 min on 4 vCPUs (Intel Xeon)."]}}